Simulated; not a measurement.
{"formula": "Sc5Ru4Pd", "space_group": "P4/mmm", "property": "plasma frequency and Fermi velocity", "method": {"name": "r²SCAN", "program": "The DFT code and BoltzTraP2 26.3.1", "known_error": "In our tests on 28 metals, its plasma frequencies missed the measured ones by 13% in the median and were mostly too high, most of all in the magnets Fe and FeSn, at 1.7 and 2.6 times the measured."}, "notes": ["BoltzTraP2 interpolated the bands from 814 irreducible k-points. The sums over the Fermi surface are at 300 K, without spin–orbit coupling. The plasma frequency is Drude's, unscreened. All electrons are taken to have one mean free path λ, which isn't calculated. Correlations that make electrons heavier are left out."], "values": {"plasma_frequency_eV": 5.42, "rms_fermi_velocity_1e5_m_per_s": 6.04, "resistivity_times_mean_free_path_1e-16_ohm_m2": 11.0, "lowest_plasma_frequency_eV": 5.18, "highest_plasma_frequency_eV": 5.54, "resistivity_times_mean_free_path_along_best_axis_1e-16_ohm_m2": 10.3, "resistivity_times_mean_free_path_along_worst_axis_1e-16_ohm_m2": 12.7}, "structure": {"cell": {"a": 3.219, "c": 15.976}, "sites": [["Sc", "1a", 0, 0, 0], ["Sc", "2g", 0, 0, 0.1976], ["Sc", "2g", 0, 0, 0.3928], ["Ru", "2h", 0.5, 0.5, 0.0999], ["Ru", "2h", 0.5, 0.5, 0.3009], ["Pd", "1d", 0.5, 0.5, 0.5]], "relaxed_in": "r²SCAN", "starting_structure": "a calculated one from the Alexandria database"}, "ground_state": {"method": "r²SCAN", "program": "dft", "energy_above_hull_meV_per_atom": 4, "magnetic_order": "none"}, "notes_on_the_results": {"notes": ["The plasma frequency is 5.54 eV in the ab plane and 5.18 along c, with a root mean square of 5.42. On their own k-mesh, these sums have 0.51 states per eV and atom at the Fermi level.", "The resistivity times λ is 10.3 × 10⁻¹⁶ Ω m² in the ab plane and 12.7 along c, with a harmonic mean of 11.0."]}, "run_times": {"this_property": ["r²SCAN single point with band energies (10 atoms, 288 k-points, bands at 56 k-points): 17 s on 4 vCPUs (AMD EPYC).", "r²SCAN single point with band energies, 6 runs (10 atoms, 288 k-points): from 11 s (bands at 132 k-points) to 25 s (bands at 814 k-points) on 16 vCPUs (AMD EPYC), summing to 1.7 min.", "BoltzTraP2, band interpolation and Boltzmann transport, 4 runs (10 atoms): from 12 s (10 bands, 56 irreducible k-points) to 20 s (11 bands, 814 irreducible k-points) on 4 vCPUs (AMD EPYC), summing to 67 s.", "Together these used 33 vCPU-minutes."]}}